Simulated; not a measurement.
{"formula": "SrPt3Si", "space_group": "C2/m", "property": "Bader charges", "method": {"name": "r²SCAN, with Bader's analysis of the density", "program": "our DFT code", "known_error": "In our tests on over 100 crystals, our DFT code's and VASP's mean charges of an element differed by 0.01 e in the median, and by about 0.3 e at most, in perchlorates, where our DFT code's match a calculation with all the electrons."}, "notes": ["Sites are numbered by element in the order of the structure's list, and are given only where an element's atoms differ by 0.05 e or more.", "A Bader charge is not an oxidation state: in a salt it's usually smaller, and in an alloy it also counts how the atoms share the space.", "Our own script averages the atoms' charges, and gives any maximum of the density on a bond between two like atoms of a non-metal or metalloid to those atoms.", "Electrons between the atoms, as in an electride, count as an atom's unless the density has a maximum there.", "The values leave out spin–orbit coupling."], "values": {"mean_charges_e": {"Sr": 1.41, "Pt": -0.94, "Si": 1.43}, "charges_of_unlike_sites_e": {"Pt1": -0.79, "Pt2": -1.01, "Pt3": -1.03}, "mean_basin_volumes_Å3": {"Sr": 16.8, "Pt": 22.0, "Si": 9.2}}, "structure": {"cell": {"a": 11.709, "b": 5.838, "c": 5.4, "beta": 92.33}, "sites": [["Sr", "4i", 0.1431, 0, 0.5001], ["Pt", "4e", 0.25, 0.25, 0], ["Pt", "4g", 0, 0.2268, 0], ["Pt", "4i", 0.3981, 0, 0.3598], ["Si", "4i", 0.3811, 0, 0.7839]], "relaxed_in": "r²SCAN", "starting_structure": "a calculated one from the Alexandria database"}, "ground_state": {"method": "r²SCAN", "program": "our DFT code", "energy_above_hull_meV_per_atom": 77, "magnetic_order": "none"}, "run_times": {"this_property": ["Our DFT code, r²SCAN single point with Bader charges (10 atoms, 504 k-points): 17 s on 16 vCPUs (AMD EPYC)."]}}